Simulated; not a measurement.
{"formula": "KSrNb2O6F", "space_group": "Immm", "property": "Seebeck coefficient against doping and temperature", "of": {"carriers": "electrons"}, "method": {"name": "Boltzmann equation at a constant relaxation time, on HSE06's bands with spin–orbit coupling, as our own script fitted them to its levels and r²SCAN's", "program": "The DFT code and BoltzTraP2 26.3.1", "known_error": "In our only tests with gaps over 1 eV in r²SCAN, on three oxides and TiCoSb, whose gaps reach 2.2 eV, it fell short of all 14 measured coefficients, typically by a third. Our checks add no k-points between the lines that a note describes, so a value can occasionally be off by several times what they show, above all where many bands cross near an edge, as in a supercell."}, "notes": ["Each mass is that of one parabolic band with as many electrons and the same conductivity or Seebeck coefficient.", "While one sign of carrier conducts, the coefficient depends on how the relaxation time changes with energy, and not on its length. The second set of values has scattering in proportion to the density of states, which in doped crystals missed measurements by more, nearly always falling short, and sometimes had the wrong sign.", "The highest power factor is sought among the dopings of 10¹⁷ to 10²¹ per cm³ that give the coefficient the carriers' own sign, and leave the Fermi level within 0.5 eV of the gap.", "Doping only moves the Fermi level in the static crystal's bands, which is crude at 10²¹ per cm³. Phonon drag and polarons are left out, and whether the crystal can be so doped or so heated isn't calculated.", "The remaining notes are on the crystal's structure and ground state.", "The gap in r²SCAN is typically 20 to 30% too narrow, by our tests."], "caution": "Some of these results are doubtful; see the notes after them.", "values": {"net_doping_per_cm3": [1e+18, 1e+19, 1e+20, 1e+21], "seebeck_coefficient_microvolt_per_K": {"300 K": [-524, -327, -140, -20], "600 K": [-595, -397, -201, -40], "900 K": [-632, -434, -237, -61]}, "seebeck_coefficient_with_scattering_by_density_of_states_microvolt_per_K": {"300 K": [-492, -296, -125, -15], "600 K": [-577, -379, -188, -32], "900 K": [-618, -420, -225, -50]}, "seebeck_coefficient_by_axis_microvolt_per_K": {"a": {"300 K": [-524, -327, -140, -20], "600 K": [-595, -397, -201, -41], "900 K": [-632, -434, -237, -61]}, "b": {"300 K": [-524, -327, -140, -19], "600 K": [-595, -396, -201, -40], "900 K": [-632, -434, -237, -60]}, "c": {"300 K": [null, null, null, null], "600 K": [null, null, null, null], "900 K": [null, null, null, null]}}, "conductivity_over_relaxation_time_1e18_per_ohm_m_s": {"300 K": [0.05, 0.5, 4.9, 42], "600 K": [0.048, 0.48, 4.8, 41], "900 K": [0.047, 0.47, 4.6, 41]}, "conductivity_over_relaxation_time_by_axis_1e18_per_ohm_m_s": {"a": {"300 K": [0.075, 0.75, 7.4, 62], "600 K": [0.072, 0.72, 7.1, 62], "900 K": [0.07, 0.7, 6.9, 61]}, "b": {"300 K": [0.076, 0.76, 7.4, 63], "600 K": [0.073, 0.73, 7.2, 62], "900 K": [0.071, 0.71, 7.0, 61]}, "c": {"300 K": [null, null, null, null], "600 K": [null, null, null, null], "900 K": [null, null, null, null]}}, "fermi_level_above_the_conduction_band_bottom_eV": {"300 K": [-0.1, -0.04, 0.04, 0.35], "600 K": [-0.24, -0.12, 0.01, 0.34], "900 K": [-0.4, -0.22, -0.03, 0.34]}, "conductivity_mass_in_electron_masses": {"300 K": [0.56, 0.56, 0.57, 0.67], "600 K": [0.58, 0.58, 0.59, 0.68], "900 K": [0.6, 0.6, 0.61, 0.69]}, "seebeck_mass_in_electron_masses": {"300 K": [1.3, 1.3, 1.2, 0.66], "600 K": [1.1, 1.1, 1.0, 0.68], "900 K": [0.98, 0.97, 0.94, 0.69]}, "highest_power_factor_over_relaxation_time_1e10_W_per_m_K2_s": {"300 K": 9.8, "600 K": 20, "900 K": 29}, "doping_at_that_power_factor_per_cm3": {"300 K": 8e+19, "600 K": 2e+20, "900 K": 2e+20}, "seebeck_coefficient_at_that_power_factor_microvolt_per_K": {"300 K": -155, "600 K": -166, "900 K": -169}, "gap_of_these_bands_eV": 3.4}, "structure": {"cell": {"a": 3.861, "b": 7.682, "c": 22.413}, "sites": [["K", "4i", 0, 0, 0.2351], ["Sr", "2a", 0, 0, 0], ["Sr", "2d", 0.5, 0, 0.5], ["Nb", "8l", 0, 0.2529, 0.3929], ["O", "4i", 0, 0, 0.4091], ["O", "4j", 0.5, 0, 0.0794], ["O", "8l", 0, 0.248, 0.0847], ["O", "8l", 0, 0.2743, 0.3146], ["F", "4h", 0, 0.2321, 0.5]], "relaxed_in": "r²SCAN", "starting_structure": "a measured one from the Crystallography Open Database"}, "ground_state": {"method": "r²SCAN", "program": "dft", "energy_above_hull_meV_per_atom": 1, "magnetic_order": "none"}, "notes_on_the_results": {"notes": ["The bands are r²SCAN's, corrected by a fit to HSE06's own levels at 36 k-points. Near the edges the fit misses a point that is left out of it by about 1 meV, on average.", "The bands have a gap of 3.40 eV, against a gap of 2.41 eV in r²SCAN with spin–orbit coupling.", "Within 0.3 eV of their bottom, the conduction bands have minima at Γ (one valley) and at the zone-boundary point k = (0, 0, 1) (one valley, 0.03 eV higher). Here k is in the reciprocal axes of the conventional cell. Valleys with a barrier of under 15 meV between them count as one. Where two bands cross, the interpolation can make the crossing look like a valley.", "The sums count the calculated bands' states within 1.2 eV of the band edges, with BoltzTraP2's limit on the Fermi function's argument (fd._FD_XMAX) set to 60. For the second set, our script finds the mean squared velocity at each energy in bins of 0.005 meV, on up to eight randomly shifted k-meshes.", "BoltzTraP2 interpolated the bands from 449 k-points that symmetry leaves distinct, and misses further points near the edges by about 1 meV. The crystal's lattice planes lie up to 11.2 Å apart, so each k-point near a band edge was put on a line of 16 across the zone, at right angles to those planes. As a check, the sums were repeated with lines of half as many, and with a Fourier series that is smoother from one line to the next, each time with other random shifts. That changes the given tables of Seebeck coefficients and conductivities by 5% or less, with a coefficient's size taken as at least 86 μV/K and at most 500. Any that it changes by over 5%, or doesn't give, is null, as is an axis's coefficient wherever its conductivity is. So is any mass or power factor that rests on one, or itself changes by over 10%, or whose best doping isn't settled. The values along an axis are null wherever it conducts under 2% as well as the best, since the fit's errors of a few meV can exceed the bands' own dispersion along it.", "The values without an axis are for grains of all orientations side by side. It can conduct under 5% as well along c as it does at best, so the coefficient there is of little use."]}, "run_times": {"this_property": ["r²SCAN+SOC single point with band energies, 5 runs (22 atoms, 36 k-points): from 15 s (bands at 6 k-points) to 42 s (bands at 54 k-points) on 16 vCPUs (AMD EPYC), summing to 2.6 min.", "Gaussian-process model of a hybrid's correction to the bands, 3 runs: 1 to 2 s each on 4 vCPUs (AMD EPYC), summing to 4 s.", "HSE06+SOC single point with band energies, 3 runs (22 atoms, 15 k-points, light settings): from 59 s (bands at 9 k-points) to 60 s (bands at 12 k-points) on 32 vCPUs (AMD EPYC), summing to 3.0 min.", "r²SCAN+SOC single point with band energies, 4 runs (22 atoms, 36 k-points): from 92 s to 2.6 min (both of those: bands at 73 k-points) on 16 vCPUs (Intel Xeon), summing to 8.2 min.", "BoltzTraP2, band interpolation and Boltzmann transport, 3 runs (22 atoms, 8 bands): from 14 s (249 irreducible k-points) to 18 s (449 irreducible k-points) on 4 vCPUs (Intel Xeon), summing to 49 s.", "BoltzTraP2, band interpolation and search for valleys (22 atoms, 8 bands, 164 irreducible k-points): 3 s on 4 vCPUs (Intel Xeon).", "Together these used 4.5 vCPU-hours."]}}